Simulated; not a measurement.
{"material": "amorphous SiO₂/largely crystalline HfO₂ with an oxide layer of 75% P and 25% Nb", "family": "dipole layers between amorphous silica and largely crystalline hafnia", "design": {"dopant": "Nb", "codopant": "P", "share": 75}, "added_cations_1e14_per_cm2": {"Nb": 1.81, "P": 5.44}, "method": "Learned potentials made this structure. NEP89 quenched the two films, and PET-MAD relaxed them, and then, with every mass set to 25 u, melted the middle of the stack at 5000 K, held it at 3200 K for 4.5 ps, cooled it to 1400 K in 9 ps and then to 100 K, and relaxed it. r²SCAN at 500 eV (PAW, Γ point, dipole correction) then relaxed it for up to 12 steps, towards 0.12 eV/Å. Atoms tagged 0 stayed where the potentials put them, and those tagged 2 moved as one body. The undoped stacks' and crystalline oxides' values were calculated beforehand in the DFT code, with the same PAW files. A threshold shift is the vacuum step of a blank, which is the same stack with a layer of HfO₂, less this stack's. Each film's order is measured by the strongest Bragg peak of its outermost 12 cations, which is 1 in a perfect crystal. With only that many atoms, even a glass has a sizeable peak by chance. They are mostly atoms that are held during the melt, so either film can be less ordered nearer the layer. A cell counts only if a chain of bonds to oxygen joins the silica to the hafnia. By our own rule, a bond is within 1.25 times the sum of two covalent radii, or 3.1 Å for Ag, Cd, Hg, Tl, Pb, Bi and Po. This test wasn't applied to the blank's cells, or to those of the check against measurements. In trials with P alone, no chain of bonds joined the silica to the hafnia in 3 of 16 cells. The shift of such a cell is that of two separate faces with the oxide between them, and not of a bonded gate stack.", "check_against_measurements": "This method missed its check: for six elements, differences between mean shifts were 0.32 V off, where 0.25 was allowed and predicting no change gives 0.44. That supports a large change's direction, and not its size. The other quantities are unchecked. No measured shift was compared for Nb. No measured shift was compared for P.", "limits": "There is no silicon channel, gate metal or fixed charge, and the layer was put at the interface by hand. The potentials have no explicit long-range electrostatics. PET-MAD's energies favour large dipoles more than r²SCAN's do, so it probably exaggerates differences between layers. The slab's free faces can set its gap. The melt's height is fixed by an assumed volume for each oxide, which the added thickness mostly repeats.", "zero_of_the_shifts": "The blank only adds HfO₂ to HfO₂, which should shift nothing, yet its vacuum step lies 0.26 ± 0.05 V from that of the stack with no layer, for an unknown cause. So the zero of these shifts is unsure by about that much, and those from the blank were mostly more negative than the measured ones.", "threshold_shift_of_all_cells_V": {"mean": -0.595, "standard_error": 0.086, "cells": 114, "mean_from_the_stack_with_no_layer": -0.318}, "r2SCAN": {"vacuum_step_hafnia_less_silica_eV": 0.675, "slab_gap_eV": 3.174, "highest_filled_state_shares": {"O": 0.95, "Si": 0.0, "Hf": 0.0, "P": 0.04, "Nb": 0.01}, "lowest_empty_state_shares": {"O": 0.56, "Si": 0.2, "Hf": 0.0, "P": 0.23, "Nb": 0.0}, "threshold_shift_V": -2.264, "largest_force_left_eV_per_angstrom": 0.096, "dopants": {"Nb": {"effective_coordination_number": 4.53, "oxygen_bond_angstrom": 1.921, "share_of_its_oxygens_on_Si": 0.0, "share_of_its_oxygens_on_Hf": 0.55}, "P": {"effective_coordination_number": 3.91, "oxygen_bond_angstrom": 1.539, "share_of_its_oxygens_on_Si": 0.39, "share_of_its_oxygens_on_Hf": 0.22}}, "strongest_Bragg_peak_of_the_outermost": {"Hf": 1.0, "Si": 0.57}, "fewest_bonds_to_cut_to_part_the_films": 3, "Si_O_Si_bridges": 44, "oxygens_on_one_Si": 9, "O_O_bonds": 0}, "structure_from_the_learned_potentials": {"cell_angstrom": [10.5, 10.5, 30.0], "elements": "O Si O O Si O O O O O O O Si Si O O Si Si O O Si O O O O O O Si Si O Si Si O Si Si Si O Si O O O Si Si O O O O O Si Si O O Si Si O O O O O O Si O O O O Si O O O O Si O O O O Hf O O Hf O O O O O O O Hf O O O O O O Hf O O O O Hf O O O Hf Hf O O Hf Hf O O O O O O O O Hf O Hf O Hf Hf O Hf O Hf O Hf O Hf Hf O Hf O O Hf O Hf Hf O O Hf O Hf P O O O Nb O O P O Nb O O O O O O P O P O O P O O O O O P", "tags": "1110101000100111000001001001111110110001010111110001001000010100101100101222221122111122212121221122121111222111111212221222212121112121222112111111111111111111111111111111", "positions_angstrom": [[2.156, 5.23, 9.871], [2.773, 6.281, 10.928], [10.421, 1.117, 10.079], [10.174, 3.996, 5.157], [4.977, 2.586, 11.254], [6.128, 1.006, 5.634], [5.982, 1.923, 10.181], [4.032, 7.667, 8.258], [0.287, 7.834, 7.472], [8.171, 8.088, 7.822], [2.172, 0.958, 11.225], [9.475, 1.37, 5.548], [5.433, 10.312, 6.529], [2.829, 3.896, 9.278], [9.919, 8.629, 9.852], [8.918, 10.242, 11.682], [9.619, 8.668, 8.222], [2.504, 10.096, 6.79], [2.319, 4.42, 5.535], [2.261, 8.677, 5.988], [0.765, 8.012, 5.928], [7.257, 6.761, 10.043], [1.303, 0.606, 6.418], [10.314, 9.224, 5.317], [8.852, 7.568, 11.997], [5.412, 8.695, 6.211], [7.575, 3.194, 5.458], [2.533, 6.184, 13.811], [3.527, 0.114, 11.544], [4.342, 5.975, 11.212], [7.858, 6.38, 11.525], [8.939, 0.995, 10.66], [1.693, 2.732, 9.211], [4.936, 7.294, 6.954], [5.165, 5.374, 12.552], [1.171, 1.987, 10.54], [6.409, 2.52, 7.761], [6.594, 1.3, 8.822], [6.242, 6.45, 7.401], [3.816, 3.244, 10.355], [8.523, 5.543, 8.38], [9.728, 8.827, 11.472], [10.264, 0.127, 6.202], [8.017, 0.816, 9.385], [9.955, 4.02, 9.764], [3.08, 9.427, 12.581], [6.627, 6.104, 12.496], [4.511, 1.261, 12.092], [9.132, 2.937, 5.865], [0.816, 5.0, 5.789], [6.099, 10.469, 8.012], [2.5, 7.763, 10.297], [6.217, 2.586, 6.136], [9.75, 4.507, 8.254], [1.923, 6.066, 12.3], [9.269, 3.171, 7.469], [0.504, 5.069, 7.387], [4.152, 6.164, 6.077], [0.719, 6.55, 5.224], [4.146, 9.762, 10.298], [3.755, 4.588, 6.308], [4.121, 5.873, 13.713], [2.544, 9.824, 8.382], [3.454, 4.271, 7.872], [0.607, 8.913, 12.422], [7.463, 6.754, 8.394], [5.439, 3.784, 12.221], [8.624, 2.506, 11.359], [3.888, 0.28, 6.388], [4.923, 3.544, 5.809], [3.332, 8.731, 9.294], [9.679, 10.195, 7.664], [1.326, 7.685, 20.946], [2.691, 2.473, 22.823], [10.465, 2.464, 23.018], [4.095, 7.714, 23.313], [2.723, 0.716, 24.774], [7.975, 0.716, 24.775], [0.233, 4.253, 18.888], [3.846, 0.726, 21.066], [10.459, 5.961, 23.022], [7.969, 4.215, 24.789], [0.911, 0.472, 16.825], [3.972, 2.649, 19.303], [8.996, 3.006, 18.95], [2.136, 2.867, 15.595], [9.342, 4.211, 23.314], [2.719, 4.213, 24.784], [0.284, 0.71, 24.833], [9.491, 5.777, 19.448], [2.683, 5.959, 22.826], [4.219, 6.087, 19.301], [7.932, 5.959, 22.828], [7.96, 5.87, 20.714], [7.942, 2.475, 22.828], [10.466, 9.459, 23.014], [7.742, 3.663, 16.565], [3.856, 7.76, 21.206], [1.433, 2.464, 24.406], [7.972, 7.712, 24.779], [1.381, 4.23, 20.645], [5.531, 7.719, 24.843], [5.186, 7.948, 19.594], [0.207, 0.448, 18.749], [6.614, 4.219, 20.742], [9.119, 4.172, 21.293], [4.095, 4.215, 23.313], [6.684, 2.467, 24.41], [5.212, 9.464, 23.022], [6.223, 9.929, 19.919], [8.737, 0.785, 21.139], [6.156, 9.497, 15.119], [9.188, 7.661, 21.155], [3.866, 4.299, 21.158], [9.337, 9.463, 19.319], [0.281, 7.712, 24.838], [5.155, 4.303, 19.372], [5.535, 0.715, 24.836], [9.347, 7.71, 23.31], [5.528, 4.215, 24.842], [7.949, 9.387, 20.726], [4.101, 0.717, 23.31], [2.72, 7.712, 24.781], [6.679, 5.964, 24.414], [5.216, 2.468, 23.021], [7.998, 2.634, 20.636], [5.208, 5.967, 23.027], [2.426, 9.422, 20.652], [2.69, 9.463, 22.825], [2.564, 5.976, 20.629], [10.463, 7.616, 19.405], [6.552, 2.085, 19.116], [1.432, 9.46, 24.406], [3.848, 9.389, 19.16], [7.942, 9.462, 22.826], [2.405, 2.441, 20.626], [0.278, 4.211, 24.84], [9.352, 0.712, 23.308], [6.682, 9.464, 24.408], [1.277, 0.616, 20.667], [1.255, 9.22, 18.894], [1.428, 5.959, 24.41], [6.733, 7.584, 20.802], [4.807, 0.73, 19.136], [1.813, 9.125, 13.444], [6.052, 4.396, 14.754], [6.82, 1.472, 15.474], [1.388, 6.112, 18.925], [7.504, 1.895, 17.349], [1.112, 2.363, 18.955], [7.016, 6.032, 16.342], [1.011, 3.999, 15.443], [8.911, 4.977, 11.737], [2.474, 1.033, 16.079], [0.498, 3.138, 11.663], [6.166, 7.885, 17.789], [1.875, 5.287, 14.96], [4.329, 0.727, 15.277], [1.609, 10.229, 14.415], [5.446, 4.192, 17.267], [9.604, 3.711, 11.228], [3.323, 0.949, 17.636], [6.477, 4.522, 16.153], [2.13, 7.78, 14.154], [10.499, 3.665, 14.437], [7.282, 6.847, 17.668], [5.898, 0.447, 17.305], [6.948, 5.811, 18.818], [0.563, 4.331, 16.863], [8.929, 0.87, 17.502], [8.663, 7.4, 17.723], [5.789, 0.297, 15.682]]}, "structure_after_r2SCAN": {"cell_angstrom": [10.5, 10.5, 30.0], "elements": "O Si O O Si O O O O O O O Si Si O O Si Si O O Si O O O O O O Si Si O Si Si O Si Si Si O Si O O O Si Si O O O O O Si Si O O Si Si O O O O O O Si O O O O Si O O O O Si O O O O Hf O O Hf O O O O O O O Hf O O O O O O Hf O O O O Hf O O O Hf Hf O O Hf Hf O O O O O O O O Hf O Hf O Hf Hf O Hf O Hf O Hf O Hf Hf O Hf O O Hf O Hf Hf O O Hf O Hf P O O O Nb O O P O Nb O O O O O O P O P O O P O O O O O P", "tags": "1110101000100111000001001001111110110001010111110001001000010100101100101222221122111122212121221122121111222111111212221222212121112121222112111111111111111111111111111111", "positions_angstrom": [[2.136, 5.226, 9.853], [2.722, 6.29, 10.924], [10.406, 1.105, 10.103], [10.174, 3.996, 5.157], [4.958, 2.602, 11.201], [6.128, 1.006, 5.634], [5.964, 1.878, 10.166], [4.032, 7.667, 8.258], [0.287, 7.834, 7.472], [8.171, 8.088, 7.822], [2.177, 1.003, 11.143], [9.475, 1.37, 5.548], [5.433, 10.312, 6.529], [2.787, 3.889, 9.26], [9.862, 8.616, 9.825], [8.797, 10.258, 11.615], [9.619, 8.668, 8.222], [2.504, 10.096, 6.79], [2.319, 4.42, 5.535], [2.261, 8.677, 5.988], [0.765, 8.012, 5.928], [7.185, 6.78, 10.011], [1.303, 0.606, 6.418], [10.314, 9.224, 5.317], [8.735, 7.601, 11.97], [5.412, 8.695, 6.211], [7.575, 3.194, 5.458], [2.266, 6.364, 13.72], [3.513, 0.157, 11.52], [4.236, 5.934, 11.305], [7.73, 6.407, 11.522], [8.912, 1.047, 10.654], [1.626, 2.752, 9.136], [4.936, 7.294, 6.954], [5.078, 5.353, 12.733], [1.144, 2.021, 10.497], [6.409, 2.52, 7.761], [6.594, 1.3, 8.822], [6.242, 6.45, 7.401], [3.763, 3.157, 10.274], [8.523, 5.543, 8.38], [9.589, 8.842, 11.414], [10.264, 0.127, 6.202], [8.053, 0.899, 9.326], [9.942, 4.035, 9.768], [2.963, 9.502, 12.543], [6.5, 6.207, 12.493], [4.495, 1.295, 12.069], [9.132, 2.937, 5.865], [0.816, 5.0, 5.789], [6.099, 10.469, 8.012], [2.484, 7.765, 10.255], [6.217, 2.586, 6.136], [9.75, 4.507, 8.254], [1.713, 6.2, 12.198], [9.269, 3.171, 7.469], [0.504, 5.069, 7.387], [4.152, 6.164, 6.077], [0.719, 6.55, 5.224], [4.143, 9.766, 10.299], [3.755, 4.588, 6.308], [3.835, 6.083, 13.69], [2.544, 9.824, 8.382], [3.454, 4.271, 7.872], [0.524, 8.938, 12.21], [7.463, 6.754, 8.394], [5.458, 3.859, 12.005], [8.631, 2.542, 11.372], [3.888, 0.28, 6.388], [4.923, 3.544, 5.809], [3.336, 8.734, 9.301], [9.679, 10.195, 7.664], [0.544, 7.954, 20.353], [1.894, 2.757, 22.227], [9.668, 2.748, 22.422], [3.298, 7.998, 22.717], [1.926, 1.0, 24.178], [7.178, 1.0, 24.178], [-0.585, 4.547, 18.386], [3.068, 1.015, 20.478], [9.662, 6.245, 22.426], [7.172, 4.499, 24.192], [0.087, 0.818, 16.26], [3.165, 2.934, 18.695], [8.108, 3.29, 18.33], [1.371, 3.113, 15.087], [8.545, 4.495, 22.717], [1.922, 4.497, 24.187], [-0.513, 0.993, 24.236], [8.659, 6.098, 18.798], [1.886, 6.242, 22.23], [3.425, 6.337, 18.681], [7.135, 6.243, 22.232], [7.168, 6.174, 20.118], [7.145, 2.759, 22.231], [9.669, 9.743, 22.418], [7.162, 4.045, 16.048], [3.078, 8.012, 20.601], [0.636, 2.748, 23.809], [7.175, 7.996, 24.182], [0.613, 4.512, 20.086], [4.734, 8.003, 24.247], [4.42, 8.185, 19.003], [-0.566, 0.695, 18.196], [5.836, 4.542, 20.159], [8.366, 4.457, 20.654], [3.298, 4.499, 22.716], [5.887, 2.751, 23.814], [4.415, 9.748, 22.425], [5.465, 10.183, 19.319], [7.971, 1.07, 20.527], [5.378, 9.981, 14.526], [8.402, 7.934, 20.558], [3.105, 4.583, 20.557], [8.579, 9.711, 18.748], [-0.516, 7.996, 24.242], [4.356, 4.555, 18.829], [4.738, 0.999, 24.239], [8.55, 7.994, 22.714], [4.731, 4.499, 24.246], [7.174, 9.67, 20.145], [3.304, 1.001, 22.713], [1.923, 7.996, 24.184], [5.882, 6.248, 23.817], [4.419, 2.752, 22.424], [7.199, 2.92, 20.093], [4.411, 6.251, 22.431], [1.664, 9.677, 20.065], [1.892, 9.746, 22.229], [1.788, 6.251, 20.038], [9.692, 7.899, 18.83], [5.749, 2.378, 18.648], [0.635, 9.743, 23.809], [3.102, 9.629, 18.606], [7.144, 9.746, 22.23], [1.61, 2.702, 20.04], [-0.519, 4.495, 24.243], [8.555, 0.995, 22.712], [5.885, 9.748, 23.811], [0.517, 0.866, 20.076], [0.498, 9.48, 18.288], [0.631, 6.243, 23.813], [5.95, 7.869, 20.233], [4.043, 0.991, 18.59], [1.63, 9.223, 13.28], [5.554, 4.57, 14.215], [6.137, 1.905, 15.003], [0.591, 6.357, 18.346], [6.804, 2.253, 16.913], [0.249, 2.648, 18.43], [6.195, 6.342, 15.736], [0.373, 4.327, 14.98], [8.786, 5.023, 11.616], [1.721, 1.294, 15.606], [0.511, 3.17, 11.627], [5.334, 8.225, 17.131], [1.406, 5.535, 14.785], [3.63, 1.276, 14.826], [1.234, 10.382, 14.118], [4.795, 4.371, 16.661], [9.59, 3.771, 11.259], [2.501, 1.106, 17.186], [5.878, 4.794, 15.667], [1.884, 7.952, 14.098], [9.958, 4.204, 13.825], [6.466, 7.209, 17.055], [5.176, 0.818, 16.781], [6.124, 6.188, 18.214], [-0.262, 4.547, 16.338], [8.117, 1.099, 17.008], [7.848, 7.743, 17.054], [5.068, 0.761, 15.166]]}, "notes_on_the_results": {"note": "This is one small cell. Its step scatters from cell to cell by 0.6 to 1.2 V, depending on the layer, so only the mean of many is a prediction. A state's shares are as the DFT code divides it among the atoms, and another division would give other shares. In 30 of the 114 cells in the mean, cutting 3 bonds or fewer would part the two films. The other 84 have a mean shift of −0.62 ± 0.10 V."}, "run_times": ["melt and quench of 2 cells with the learned potential PET-MAD, 64 runs (172 atoms): 2,128 to 6,033 s each on 4 vCPUs (AMD EPYC, Intel Xeon).", "r²SCAN relaxation, 127 runs (172 atoms): 105 to 955 s each on 16 vCPUs (AMD EPYC, Intel Xeon).", "HSE06 single point, 3 runs (172 atoms): 422 to 523 s each on 16 vCPUs (AMD EPYC, Intel Xeon)."]}